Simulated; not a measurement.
{"formula": "La4Au3In", "space_group": "Pmm2", "property": "Bader charges", "method": {"name": "r²SCAN, with Bader's analysis of the density", "program": "our DFT code", "known_error": "In our tests on over 100 crystals, our DFT code's and VASP's mean charges of an element differed by 0.01 e in the median, and by about 0.3 e at most, in perchlorates, where our DFT code's match a calculation with all the electrons."}, "notes": ["Sites are numbered by element in the order of the structure's list, and are given only where an element's atoms differ by 0.05 e or more.", "A Bader charge is not an oxidation state: in a salt it's usually smaller, and in an alloy it also counts how the atoms share the space.", "Our own script averages the atoms' charges, and gives any maximum of the density on a bond between two like atoms of a non-metal or metalloid to those atoms.", "Electrons between the atoms, as in an electride, count as an atom's unless the density has a maximum there.", "The values leave out spin–orbit coupling."], "caution": "The crystal's structure or ground state is in some doubt; see the notes after the results.", "values": {"mean_charges_e": {"La": 1.43, "Au": -1.54, "In": -1.1}, "charges_of_unlike_sites_e": {"La1": 1.29, "La2": 1.46, "La3": 1.5, "La4": 1.46, "Au1": -1.5, "Au2": -1.52, "Au3": -1.59}, "mean_basin_volumes_Å3": {"La": 24.9, "Au": 32.8, "In": 33.2}}, "structure": {"cell": {"a": 4.072, "b": 4.841, "c": 11.734}, "sites": [["La", "1a", 0, 0, 0], ["La", "1b", 0, 0.5, 0.2917], ["La", "1c", 0.5, 0, 0.5122], ["La", "1d", 0.5, 0.5, 0.7733], ["Au", "1a", 0, 0, 0.7276], ["Au", "1b", 0, 0.5, 0.5604], ["Au", "1c", 0.5, 0, 0.2334], ["In", "1d", 0.5, 0.5, 0.0682]], "relaxed_in": "r²SCAN", "starting_structure": "a calculated one from the Alexandria database"}, "ground_state": {"method": "r²SCAN", "program": "our DFT code", "energy_above_hull_meV_per_atom": 49, "magnetic_order": "ferromagnetic", "kind_of_order_is_decided_in_this_method": false}, "notes_on_the_results": {"notes": ["The remaining notes are on the crystal's structure and ground state.", "The magnetic order is undecided, since a rougher run with opposed spins, which are slight within the atomic spheres, ended near or below parallel spins and wasn't followed up. DFT often gives a metal weak moments that the real one lacks, so this one's may not be real."]}, "run_times": {"this_property": ["Our DFT code, r²SCAN single point with Bader charges (8 atoms, 378 k-points, spin-polarised): 88 s on 16 vCPUs (AMD EPYC)."]}}